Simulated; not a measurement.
{"formula": "Bi2WO6", "space_group": "Aea2", "property": "surface energy and band edges", "of": {"face": "(1 2 0)", "terminations": ["O, with O at 0.11 Å and BiO at 0.46 Å beneath it as cut", "O, with 2 O at 0.12 Å beneath it as cut"]}, "method": {"name": "r²SCAN on a slab", "program": "dft"}, "notes": ["The cut parts a slightly buckled plane of atoms, and a face that ends in the whole plane can have very different values.", "The cut breaks 10.9 Bi–O (2.18 to 2.59 Å) and 5.5 W–O (1.79 to 2.17 Å) bonds per nm², for the two new faces together.", "The slab's two sides differ, so its energy and stress are their means, and any pair of numbers is in the order of the terminations.", "The slab is bare and stoichiometric. A learned potential (PET-OMat) chose its cut.", "The values leave out spin–orbit coupling."], "caution": "Some of these results are doubtful; see the notes after them.", "structure": {"cell": {"a": 5.496, "b": 16.562, "c": 5.518}, "sites": [["Bi", "8b", 0.0246, 0.1733, 0], ["W", "4a", 0, 0, 0.463], ["O", "8b", 0.0774, 0.1071, 0.3889], ["O", "8b", 0.2341, 0.2494, 0.7131], ["O", "8b", 0.2434, 0.4795, 0.1703]], "relaxed_in": "r²SCAN", "starting_structure": "a calculated one from the Materials Project", "slab": {"atoms": 90, "thickness_A": 22.9, "surface_cell": {"a": 5.52, "b": 10.31, "gamma": 74.5}}}, "values": {"mean_surface_energy_J_per_m2": null, "ionisation_energy_eV": null, "electron_affinity_eV": null}, "ground_state": {"method": "r²SCAN", "program": "dft", "energy_above_hull_meV_per_atom": 0, "magnetic_order": "none"}, "notes_on_the_results": {"notes": ["As cut, the slab has an electric field inside, from a polar cut or from charge that passes between its sides, and it wasn't relaxed. Another termination of this face needn't have one. Such a field tilts a slab's levels, and makes its energy depend on its thickness. So its figures are unreliable, and none is given as a value.", "The remaining notes are on the crystal's structure and ground state.", "Without spin–orbit coupling, a wide gap in r²SCAN of an oxide of Bi is typically within about 10% of the measured edge of absorption."], "on_the_method": {"known_error": "None applies, since it gives no value."}}, "run_times": {"this_property": ["The learned potential PET-OMat, first guess at the structure, which DFT may not use (18 atoms): 9 s on 4 vCPUs (Intel Xeon).", "The learned potential PET-OMat, screening and relaxations of candidate slabs, 5 runs (at most 128 atoms): from 96 s (1 face) to 7.2 min (13 faces) on 16 vCPUs (Intel Xeon), summing to 20 min.", "r²SCAN single point, 16 runs: from 22 s (36 atoms, 12 k-points, cell with vacuum) to 37 min (90 atoms, 60 k-points, cell with vacuum) on 16 vCPUs, summing to 97 min.", "r²SCAN single point, 6 runs: from 13 s (18 atoms, 60 k-points) to 56 s (36 atoms, 6 k-points, cell with vacuum) on 4 vCPUs, summing to 3.2 min.", "r²SCAN relaxation in a fixed cell, 6 runs (6 k-points, cell with vacuum): from 2.8 min (54 atoms, 12 steps) to 6.3 min (72 atoms, 12 steps) on 16 vCPUs (AMD EPYC), summing to 26 min.", "r²SCAN single point with band energies, 3 runs (12 k-points, bands at 29 k-points, cell with vacuum): from 2.5 min (54 atoms) to 6.1 min (72 atoms) on 16 vCPUs, summing to 14 min.", "r²SCAN single point with band energies (18 atoms, 36 k-points, bands at 1 k-point): 12 s on 4 vCPUs (AMD EPYC).", "HSE06 single point, 4 runs: from 39 s (18 atoms, 36 k-points) to 16 min (54 atoms, 6 k-points, cell with vacuum) on 16 vCPUs, summing to 27 min.", "Together these used 49 vCPU-hours.", "These runs were for 6 cuts of its faces together."]}}